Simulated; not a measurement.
{"formula": "La6Sn2BiSe3", "space_group": "C2/m", "property": "Bader charges", "method": {"name": "r²SCAN+rVV10, with Bader's analysis of the density", "program": "our DFT code", "known_error": "In our tests on over 100 crystals, our DFT code's and VASP's mean charges of an element differed by 0.01 e in the median, and by about 0.3 e at most, in perchlorates, where our DFT code's match a calculation with all the electrons."}, "notes": ["A Bader charge is not an oxidation state: in a salt it's usually smaller, and in an alloy it also counts how the atoms share the space.", "Our own script averages the atoms' charges, and gives any maximum of the density on a bond between two like atoms of a non-metal or metalloid to those atoms.", "Electrons between the atoms, as in an electride, count as an atom's unless the density has a maximum there.", "The values leave out spin–orbit coupling."], "structure": {"cell": {"a": 19.522, "b": 4.513, "c": 8.953, "beta": 102.37}, "sites": [["La", "4i", 0.1659, 0, 0.5864], ["La", "4i", 0.1701, 0, 0.0828], ["La", "4i", 0.4998, 0, 0.2589], ["Sn", "4i", 0.3338, 0, 0.6676], ["Bi", "2a", 0, 0, 0], ["Se", "2c", 0, 0, 0.5], ["Se", "4i", 0.3345, 0, 0.1663]], "relaxed_in": "r²SCAN+rVV10", "starting_structure": "a calculated one from the Alexandria database"}, "values": {"mean_charges_e": {"La": 1.56, "Sn": -1.75, "Bi": -1.56, "Se": -1.42}, "mean_basin_volumes_Å3": {"La": 24.6, "Sn": 43.5, "Bi": 44.2, "Se": 35.5}}, "ground_state": {"method": "r²SCAN+rVV10", "program": "our DFT code", "energy_above_hull_meV_per_atom": 27, "magnetic_order": "none"}, "run_times": {"this_property": ["Our DFT code, r²SCAN+rVV10 single point with Bader charges (12 atoms, 270 k-points): 40 s on 16 vCPUs (AMD EPYC)."]}}